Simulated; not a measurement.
{"step": "CH3CO* → CH2CO* + H*", "face": "Ir(111)", "about": "Part of a network of reactions for the thermal atomic layer deposition of Ir on itself. The slab was cut from the crystal at rev-vdW-DF2's lattice (a = 3.859 Å), and is 11.1 Å thick, with its lowest 67% of atoms held. In rev-vdW-DF2's tests of this slab with Cl, CO and an adatom, a finer k-mesh than the energies' moved an energy of adsorption by up to 0.02 eV (1.0%), a wider cell (where the site was the same) by 0.05 eV (2.3%), and more held layers by 0.06 eV (2.9%), where the percentages are of those energies' mean size.", "method": "Plane-wave PAW DFT in our DFT code. rev-vdW-DF2 made the structures and vibrations, from starts that learned potentials proposed, and r²SCAN+rVV10, optB88-vdW and RPBE are single points on those structures. optB88-vdW is close kin to rev-vdW-DF2, so their agreement shows little, and RPBE has no dispersion, so it binds large fragments too weakly. A star marks what is adsorbed. Each fragment is alone in its cell on a clean face, where a film that grows is crowded and rough. Energies are electronic, with no zero-point energy unless they say so. The slab is Ir96, with its lowest 64 atoms held, in a cell of 1.03 nm² by 27.5 Å, with a dipole correction. Its k-mesh is 2×2 shifted for structures and 3×3 shifted for energies, which are extrapolated from a Gaussian smearing of 0.2 eV. Each energy had a search for lower electronic states. rev-vdW-DF2's also tested for a magnet, and the other methods have spin only where it found one. Wavenumbers are with the slab held still, so by the reduced mass the stretch of a bond to one of its atoms is too low, by up to about half where that atom is much the lighter. Reactants and products are each at their lowest found, and apart, from runs that aren't among those timed here. Atoms count as bonded within 1.22 times the sum of their covalent radii plus 0.1 Å, and hollows of different stacking aren't told apart.", "search": "The learned potential PET-MAD began 18 scans and 40 guesses with the bonds half made, and refined the lowest, which it also tried at 24 other places. DFT tried 3 of the lowest paths, and a lower one may exist. Moves between sites and conformers are taken to be faster than the step. One calculator jumped between all these structures, which is the likely cause of any warning on its trajectory's energy.", "known_errors": ["Against 15 barriers of small molecules on Ru, Rh, Ir and NiAl, derived from measurements (three are those of functionals that match molecular beams, one of them RPBE), the mean absolute error was 0.41 eV (46% of the mean size) in rev-vdW-DF2, 0.50 (55%) in r²SCAN+rVV10, 0.35 (39%) in optB88-vdW and 0.16 (18%) in RPBE. On average rev-vdW-DF2 put the 7 from the gas 0.56 eV (77%) too low, the 5 splittings on the surface 0.29 eV (31%) too low and the 3 recombinations 0.28 eV (22%) too high. In rev-vdW-DF2, 29 differences between them of over 0.2 eV (0.87 on average) were 58% off, and 86% had the right sign. So rev-vdW-DF2 missed our pass mark (0.2 eV and 25%, with differences under 50% off and 85% right in sign). RPBE met it. Trends between faces are barely tested. No measured case had a halogen, a precursor or a large ligand, or was on Mo or a silicide.", "A random 162 steps were searched again on PET-MAD alone, about three times as hard and from another seed. In rev-vdW-DF2 its top was over 0.1 eV lower (about 14% of a typical barrier) in 24, and that much higher in 11. Only 10 of the lower ones were converged saddles that lead to the products, and those were at most 0.5 eV lower.", "As a test of the program alone, VASP made r²SCAN+rVV10 single points on the same structures for 1099 steps of smaller fragments without spin. Its barriers differed from our DFT code's by a mean 0.004 eV (0.6% of their mean size), and by at most 0.03."], "outcome": "The top is a saddle that was converged on DFT's forces, with a negative curvature along its mode. DFT relaxations from its two sides gave the structures before and after it. Those could stop at 0.05 eV/Å, so either may be a shelf and no true minimum.", "top_above_the_reactants_eV": {"rev-vdW-DF2": 0.95, "r²SCAN+rVV10": 0.88, "optB88-vdW": 1.08, "RPBE": 1.19, "range": "0.31 eV, 30% of their mean size (0.20 eV without RPBE)"}, "reaction_energy_eV": {"rev-vdW-DF2": 0.23, "r²SCAN+rVV10": 0.11, "optB88-vdW": 0.33, "RPBE": 0.49, "range": "0.38 eV, 131% of their mean size (0.22 eV without RPBE)", "signs": "agree"}, "rates": {"about": "By transition-state theory, at kT/h over the highest in free energy of the top and the two sides, with no tunnelling, diffusion or count of equivalent paths. Where two fragments meet, a constant is per site, and is to be multiplied by both coverages. The adsorbate's atoms vibrate harmonically on a rigid slab, with imaginary modes and those under 50 cm⁻¹ raised to that, which understates the entropy of what is loosely bound.", "°C": [200, 300, 400], "forward": {"rev-vdW-DF2_zero_point_change_to_the_top_eV": -0.14, "rev-vdW-DF2_prefactor_over_the_top_at_300_°C_per_s": "7.6e+11", "log10_rate_constant_per_s": {"rev-vdW-DF2": [3.2, 4.7, 5.8], "r²SCAN+rVV10": [4.0, 5.4, 6.4], "optB88-vdW": [1.8, 3.5, 4.8], "RPBE": [0.6, 2.6, 4.0], "range": [3.4, 2.8, 2.4], "range_without_RPBE": [2.2, 1.9, 1.6]}}, "backward": {"rev-vdW-DF2_zero_point_change_to_the_top_eV": -0.02, "rev-vdW-DF2_prefactor_over_the_top_at_300_°C_per_s": "6.9e+12", "log10_rate_constant_per_s": {"rev-vdW-DF2": [5.3, 6.7, 7.6], "r²SCAN+rVV10": [4.9, 6.3, 7.3], "optB88-vdW": [5.0, 6.4, 7.4], "RPBE": [5.5, 6.8, 7.7], "range": [0.6, 0.5, 0.4], "range_without_RPBE": [0.4, 0.4, 0.3]}}}, "in_rev-vdW-DF2": {"apart": {"CH3CO*": "C to 1 Ir; O to 1 Ir", "CH2CO*": "C to 1 Ir; C to 3 Ir; O to 1 Ir", "H*": "H to 1 Ir"}, "along_the_path": {"before": {"eV_against_the_top_on_the_structures_mesh": -0.94, "parting_C1–H2_Å": 1.1, "bonded": "C to 1 Ir; O to 1 Ir"}, "top": {"eV_against_the_top_on_the_structures_mesh": 0.0, "parting_C1–H2_Å": 1.48, "bonded": "C to 1 Ir; H to 1 Ir; C to 3 Ir; O to 1 Ir"}, "after": {"eV_against_the_top_on_the_structures_mesh": -0.58, "parting_C1–H2_Å": 2.65, "bonded": "C to 1 Ir; H to 3 Ir; C to 2 Ir; O to 1 Ir"}}, "at_the_top": {"bonds_to_the_slab_Å": {"C1–Ir(s)": [2.3], "H2–Ir(s)": [1.66], "C5–Ir(s)": [2.05, 2.36, 2.49], "O6–Ir(s)": [2.1]}, "own_bonds_Å": {"C1–H3": 1.09, "C1–H4": 1.1, "C1–C5": 1.47, "C5–O6": 1.3}, "bader_charge_e": -0.35, "bader_charges_e": {"C1": -0.08, "H2": 0.04, "H3": 0.08, "H4": 0.08, "C5": 0.53, "O6": -1.0}, "work_function_eV": {"clean": 5.75, "with_it": 5.23}, "d_band_centre_of_the_bonded_atoms_when_clean_eV": -2.13, "largest_move_of_a_slab_atom_Å": 0.2, "wavenumbers_cm-1": "671i 151 206 255 323 373 392 508 610 885 994 1088 1112 1265 1387 1910 2976 3079", "structure_Å": "C1 0.00 0.00 2.38; H2 -0.49 -1.21 1.69; H3 1.04 -0.28 2.57; H4 -0.69 -0.20 3.21; C5 -0.24 1.28 1.71; O6 -1.34 1.91 2.04; Ir(s) -0.50 -0.50 0.19; Ir(s) -1.95 1.98 0.03; Ir(s) 0.85 1.92 0.10"}}, "run_times": ["a search for a fragment's poses with the learned potential PET-MAD (102 atoms): 263 s on 16 vCPUs (AMD EPYC).", "a search for a step's saddles with the learned potential PET-MAD (102 atoms): 772 s on 16 vCPUs (AMD EPYC).", "rev-vdW-DF2 search for a saddle and its ends in our DFT code, with the learned potential PET-MAD choosing the steps (102 atoms): 972 s on 16 vCPUs (AMD EPYC).", "rev-vdW-DF2 relaxation of a slab in our DFT code (96 atoms): 58 s on 16 vCPUs (AMD EPYC).", "rev-vdW-DF2 single point on a slab in our DFT code, with a search for lower electronic states, 3 runs (96 to 102 atoms): 30 to 457 s each on 16 vCPUs (AMD EPYC).", "r²SCAN+rVV10 single point on a slab in our DFT code, with a search for lower electronic states, 2 runs (96 to 102 atoms): 204 to 206 s each on 16 vCPUs (AMD EPYC).", "optB88-vdW single point on a slab in our DFT code, with a search for lower electronic states, 2 runs (96 to 102 atoms): 52 to 71 s each on 16 vCPUs (AMD EPYC).", "RPBE single point on a slab in our DFT code, with a search for lower electronic states, 2 runs (96 to 102 atoms): 39 to 59 s each on 16 vCPUs (AMD EPYC).", "rev-vdW-DF2 force constants of an adsorbate by finite differences in our DFT code (102 atoms): 716 s on 16 vCPUs (AMD EPYC)."]}